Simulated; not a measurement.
{"formula": "Nb3Pt", "space_group": "Pm-3n", "property": "vacancy", "of": {"defect": "Nb vacancy", "charge": 0}, "method": {"name": "r²SCAN supercell, relaxed in a fixed cell", "program": "dft", "known_error": "In 25 pure metals the vacancy's energy was 0.3 eV from the measured one on average and up to 1.1 eV off; no alloy or metallic compound was checked, and of magnetic compounds only two oxides, whose O vacancies were 0.3 and 0.9 eV too high."}, "notes": ["It is in a supercell of 64 atoms that repeats every 10.3 Å.", "In the compound the chemical potential of Nb is at most its element's, and wherever it is lower, the vacancy costs less by as much.", "The values leave out spin–orbit coupling."], "values": {"formation_energy_with_its_atom_put_in_its_element_eV": 2.31, "the_same_with_no_atom_moved_eV": 2.54, "element_as": "bcc Nb (space group Im-3m)", "change_of_net_moment_muB": 0.0}, "structure": {"cell": {"a": 5.171}, "sites": [["Nb", "6c", 0.25, 0, 0.5], ["Pt", "2a", 0, 0, 0]], "relaxed_in": "r²SCAN", "starting_structure": "a measured one from the Crystallography Open Database"}, "ground_state": {"method": "r²SCAN", "program": "dft", "energy_above_hull_meV_per_atom": 0, "magnetic_order": "none"}, "notes_on_the_results": {"notes": ["Relaxing moves the nearest atoms: 2 Nb by 0.10 Å inwards on average; 4 Pt by 0.04 Å outwards on average.", "A learned potential (PET-OMat) gave DFT its first guess, and found no other low minimum by pushing the atoms around this vacancy."]}, "run_times": {"this_property": ["The learned potential PET-OMat, relaxations of a supercell with a vacancy (63 atoms, 1 defect position): 25 s on 16 vCPUs (Intel Xeon).", "r²SCAN relaxation in a fixed cell, 2 runs (3×3×3 k-mesh): 5.9 min (64 atoms, 3 steps) and 9.1 min (63 atoms, 4 steps) on 16 vCPUs.", "r²SCAN single point, 4 runs (63 atoms): from 74 s (3×3×3 k-mesh) to 7.5 min (3×3×3 k-mesh, spin-polarised) on 16 vCPUs, summing to 19 min.", "r²SCAN single point, 2 runs (8 atoms): 2 s (6×6×6 k-mesh) and 13 s (1,024 k-points) on 4 vCPUs.", "Together these used 9.1 vCPU-hours.", "Its runs, timed or not, include those on the perfect crystal, but not any shared ones behind its element's energy."]}}